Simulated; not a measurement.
{"property": "binding of a point defect to a dislocation", "host": "Ge", "host_structure": "diamond-cubic", "dislocation": "90° Shockley partial", "burgers_vector": "1/6⟨112⟩, 2.32 Å long", "line": "⟨110⟩", "glide_plane": "{111}", "form": "glide set, with the double-period reconstruction", "defect": "C in place of Ge", "series": ["Substitutes for Ge, and its vacancy, at the 90° Shockley partial (double period) in Ge, by defect", "C in place of Ge at the dislocations of Ge, by dislocation", "Substitutional C at the 90° Shockley partial (double period) in diamond-cubic elements, by host"], "definition": "The defect's energy in the perfect crystal less that at its best place found at the core, each over the same cell without it, so that a positive value means attraction. The defect is defined by the atoms added and removed, and may take any shape. The main value has the Fermi level at the middle of each method's own gap, and on each side the charge that HSE06 makes stable there, among those found. The cores' own bands keep their filling.", "cell": "A periodic cell of 576 atoms, 16.1 Å long along the line, has two straight dislocations of opposite sign, joined by a ribbon of intrinsic stacking fault. Each lies 20 Å from the nearest other, and the cell was strained to cancel its mean stress, except along the line. One dislocation takes the defect.", "method": "Plane-wave PAW DFT in our DFT code, at 0 K, with no vibrations or spin–orbit coupling. Every run has a cutoff of 330 eV (the middle of its fade, and below the program's default for many elements), with our DFT code's larger frozen core for Ge, and Gaussian smearing of 0.01 eV. r²SCAN relaxed the structures, at its own lattice. The values in HSE06 and a dielectric-dependent r²SCAN hybrid (5.6% exact exchange, which is 1/ε∞ in r²SCAN) are single points on those. Each supercell's energy follows our DFT code's search for lower electronic states, magnetic ones included. The reference is a perfect supercell of 576 atoms with the same length along the line. Forces are under 0.02 eV/Å, at the k-point (¼, ¼, ¼). Charged cells have Kumagai and Oba's correction, with r²SCAN's static permittivity (a mean of 17.7), and the two cells are aligned by the potential at the atoms farthest from the cores. A charge counts only where our own test finds its carriers bound to the defect, and not spread through the cell or along a core. A carrier that only a hybrid's own relaxation would trap is missed.", "search": "At the core the learned potential PET-MAD made 79 relaxations, from unlike sites and from random leaps. At each charge of the main search another learned potential relaxed 59 starts. DFT relaxed 16 structures: the lowest of those and some sites picked for their strain or bonding, and at other charges its own lowest and some with a bond opened. The perfect crystal was searched likewise, with 3 in DFT.", "known_errors": "This kind of calculation missed its small check against measurements. In Si, r²SCAN binds neutral O 44% and neutral B 90% more strongly than measured, and neutral Au 53% more weakly, though measurements average over sites. A weaker check of sites, mostly against images of nitride alloys, passed with 9 of 10: in eight cases in GaN, AlN and diamond (four from one experiment) r²SCAN puts the solute on the observed side of the core, as its size alone would, and in GaN it picks the dislocation that gathers more Al, but not the one that gathers more Mg. Binding energies in other hosts, and the charge levels, are unchecked. In 15 repeats, a cell with 1.8 times the atoms changed r²SCAN's binding by 0.025 eV (3%) on average, and by up to 0.08 eV (20%) for a charged dopant in GaAs. In 5, a longer line changed it by 0.016 eV (1%) on average. In 29 random cases, two searches from different seeds, one twice as wide and neither with exchanges of atoms, gave main values within 0.05 eV in 25. For a vacancy and an interstitial in SiC they differed by 0.6 and 0.7 eV (19 and 66%). In 6 cases the energy at some charge differed by over 0.1 eV, so the other charges and the levels are less sure. On 67 bindings in 14 semiconductors, r²SCAN in VASP differed by 0.024 eV (2%) on average, and at most by 0.18 eV (43%), for Cu in InP. That leaves out five in which VASP ended in another spin state, and those in which it gave no value. In 58 tests of r²SCAN, PBEsol and RPBE on small cells, these settings gave forces within 0.5% of those at 600 eV with the default cores.", "doubts": ["Some of these results are doubtful; see the notes after them."], "charge": {"at_the_core": 0, "in_the_perfect_crystal": 0}, "binding_energy_eV": {"r²SCAN": 0.78, "HSE06": 0.83, "dielectric-dependent r²SCAN hybrid": 0.81}, "agreement": "All find attraction. They span 0.05 eV, or 6% of their mean size.", "by_charge": {"+2": {"r²SCAN at the core": "leaves holes in a band", "r²SCAN in the perfect crystal": "leaves holes in a band"}, "0": {"r²SCAN at the core": "4 Ge at 2.05–2.09 Å, 0.0 μB", "r²SCAN in the perfect crystal": "4 Ge at 2.10–2.11 Å, 0.0 μB", "binding_eV": {"r²SCAN": 0.78, "HSE06": 0.83}}, "−1": {"r²SCAN at the core": "3 Ge at 1.98–2.00 Å, 1.0 μB, but not stable while the clean core is neutral, so the core itself may hold these carriers", "r²SCAN in the perfect crystal": "not calculated"}, "−2": {"r²SCAN at the core": "3 Ge at 1.94–1.97 Å, 0.0 μB, but not stable while the clean core is neutral, so the core itself may hold these carriers", "r²SCAN in the perfect crystal": "leaves electrons in a band"}}, "charge_levels": {"about": "Transitions between the charges that count, in eV above the perfect crystal's valence edge, so with no shallow, hydrogen-like ones. HSE06 has only the charges that r²SCAN makes stable in or near its gap, at the core or in the crystal. The core's are given only within the window in which the clean core stays neutral, as judged by the clean array's bands and by opening a bond to trap two carriers.", "r²SCAN": {"crystal's_gap": 0.34, "in_the_perfect_crystal": "none found", "window": [0.02, 0.24], "at_the_core": "none found", "binding_eV_with_the_Fermi_level_at_the_window's_ends": [0.78, 0.78]}, "HSE06": {"crystal's_gap": 0.77, "in_the_perfect_crystal": "none found", "window": [0.04, 0.61], "at_the_core": "none found", "binding_eV_with_the_Fermi_level_at_the_window's_ends": [0.83, 0.83]}}, "by_place": {"about": "r²SCAN's binding at each unlike place that it relaxed, with the charge 0 there and in the perfect crystal.", "columns": ["x from the core's middle (Å)", "y", "the clean site's volume (% over the crystal's)", "nearest atoms", "binding (eV)"], "rows": [[-2.2, -3.9, -5.8, "4 Ge at 2.05–2.09 Å", 0.78], [1.2, -3.8, -5.1, "4 Ge at 2.04–2.10 Å", 0.66], [-9.2, 9.4, 0.2, "4 Ge at 2.11 Å", -0.02, "between the dislocations"], [0.8, -0.7, 0.6, "4 Ge at 2.06–2.18 Å", -0.15], [2.5, 3.6, 7.2, "4 Ge at 2.11–2.26 Å", -0.88]]}, "structures_in_r²SCAN": {"about": "Of the main states. Atoms are given in Å from the guest, with z along the line, and at the core y normal to {111}. The crystal's nearest neighbours are 2.46 Å apart. A Löwdin charge depends on its basis, and suits only a comparison of the two places.", "clean_core": {"period_ang": 8.03, "in_8.03_ang_of_line": {"rings_of_3_4_5_or_7_atoms": {"5": 4, "7": 8}, "atoms_without_their_four_usual_neighbours": {}}, "shortest_and_longest_bonds_ang": {"Ge–Ge": [2.4, 2.58]}, "least_and_greatest_bond_angle_deg": [94, 134]}, "at_the_core": {"ang_from_the_core's_middle": 4.4, "side": "the extra half-plane's (compressed)", "clean_site's_Voronoi_volume_percent_over_the_crystal's": -5.8, "clean_site's_neighbours": {"Ge": 4}, "electron's_potential_energy_at_the_clean_site_over_the_far_atoms'_eV": 0.22, "nearest_atoms": "4 Ge at 2.05–2.09 Å", "ang_off_its_site": 0.03, "host_atoms_that_moved_over_0.3_bonds": 0, "Lowdin_charge_e": -0.64, "moment_added_to_the_cell_muB": 0.0, "atoms": ["C 0.00 0.00 0.00", "Ge 1.91 0.73 0.12", "Ge -0.02 -2.05 -0.02", "Ge -0.95 0.74 1.69", "Ge -0.88 0.81 -1.72", "Ge 1.63 3.16 0.66", "Ge -0.66 3.17 1.66", "Ge 3.29 0.01 -1.85", "Ge 1.08 -3.07 1.95", "Ge -3.26 0.14 -1.98", "Ge -2.27 -3.07 -0.03", "Ge -3.31 0.09 1.92", "Ge 1.08 -3.09 -1.98", "Ge 3.28 0.02 2.04", "Ge 0.04 0.13 3.91", "Ge 0.04 0.12 -3.93", "Ge -0.72 3.32 -2.02"]}, "in_the_perfect_crystal": {"nearest_atoms": "4 Ge at 2.10–2.11 Å", "ang_off_its_site": 0.0, "host_atoms_that_moved_over_0.3_bonds": 0, "Lowdin_charge_e": -0.61, "moment_added_to_the_cell_muB": 0.0, "relaxation_volume_from_the_cell's_pressure_ang3": -27.0, "atoms": ["C 0.00 0.00 0.00", "Ge 0.00 2.10 0.00", "Ge -1.98 -0.70 0.00", "Ge 0.99 -0.70 1.72", "Ge 0.99 -0.70 -1.72", "Ge -1.13 3.18 1.96", "Ge -3.38 0.01 1.96", "Ge -1.13 3.18 -1.96", "Ge -3.38 0.01 -1.96", "Ge 2.27 3.18 0.00", "Ge 1.12 -3.20 1.95", "Ge -2.25 -3.20 0.00", "Ge 3.39 0.01 1.95", "Ge 1.12 -3.20 -1.95", "Ge 3.39 0.01 -1.95", "Ge -0.01 0.00 -3.92", "Ge -0.01 0.01 3.92"]}}, "notes_on_the_results": {"doubts": ["Our DFT code warned of gap_may_close in HSE06 and the dielectric-dependent r²SCAN hybrid."]}, "run_times": ["r²SCAN relaxation of the host alone in the dipole's cell, with a search for lower electronic states, in our DFT code (576 atoms): 376 s on 32 vCPUs (AMD EPYC).", "a search of a defect's sites and shapes, with the learned potential PET-MAD, 2 runs (576 atoms): 297 to 354 s each on 16 vCPUs (AMD EPYC).", "r²SCAN relaxation of the defect in the dipole's cell, with a search for lower electronic states, in our DFT code, 16 runs (576 atoms): 545 to 1,635 s each on 32 vCPUs (AMD EPYC, Intel Xeon).", "relaxations with a learned potential, and not DFT, 7 runs (576 atoms): 5 to 11 s each on one shared H100.", "HSE06 single point of the defect in the dipole's cell, with a search for lower electronic states, in our DFT code (576 atoms): 54 s on one H100.", "HSE06 single point of the host alone in the dipole's cell, with a search for lower electronic states, in our DFT code (576 atoms): 48 s on one H200.", "r²SCAN relaxation of carriers that the clean core traps, in the dipole's cell, with a search for lower electronic states, in our DFT code, 2 runs (576 atoms): 417 to 443 s each on 32 vCPUs (AMD EPYC).", "dielectric-dependent r²SCAN hybrid single point of the defect in the dipole's cell, with a search for lower electronic states, in our DFT code (576 atoms): 64 s on one H100.", "dielectric-dependent r²SCAN hybrid single point of the host alone in the dipole's cell, with a search for lower electronic states, in our DFT code (576 atoms): 61 s on one H200.", "r²SCAN relaxation of the host alone in the perfect supercell, with a search for lower electronic states, in our DFT code (576 atoms): 359 s on 32 vCPUs (AMD EPYC).", "r²SCAN relaxation of the defect in the perfect supercell, with a search for lower electronic states, in our DFT code, 3 runs (576 atoms): 578 to 814 s each on 32 vCPUs (AMD EPYC, Intel Xeon).", "HSE06 single point of the defect in the perfect supercell, with a search for lower electronic states, in our DFT code (576 atoms): 44 s on one H200.", "HSE06 single point of the host alone in the perfect supercell, with a search for lower electronic states, in our DFT code (576 atoms): 46 s on one H200.", "dielectric-dependent r²SCAN hybrid single point of the defect in the perfect supercell, with a search for lower electronic states, in our DFT code (576 atoms): 64 s on one H200.", "dielectric-dependent r²SCAN hybrid single point of the host alone in the perfect supercell, with a search for lower electronic states, in our DFT code (576 atoms): 62 s on one H200."]}